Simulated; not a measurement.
{"series": "The ions of MoCl(NCMe)ₙ, in the gas", "what_changes": "the number of NCMe ligands, n", "about": "These values are gathered from the members' own records, and the series may have further members that aren't given here. A pair of members is compared in the methods that have both. The methods disagree on it if two put it in opposite orders, each by more than any stated margin, and it's otherwise too close to tell if one is within that margin. Signs are counted likewise. A percentage is null where the mean size is within the margin. Agreement between methods doesn't show that they're right.", "quantities": [{"quantity": "the vertical ionisation energy, in eV", "methods_and_checks": ["Single points in PySCF, in a triple-zeta basis with diffuse functions (quadruple zeta for CCSD(T)), on ωB97X-D3(BJ) structures, with a shared spin–orbit shift and, unless the value is vertical, zero-point energy. A member may never have been made. The check that follows covers only the members that are marked as within it. On 24 measured vertical ionisation energies of transition metals' compounds (d⁰ and d¹⁰ halides and oxides, metallocenes and two carbonyls), ωB97M-V is off by a mean of 0.22 eV (2.3%), which passes the limit of 5% that was set beforehand, as do its trends."], "members": [{"member": "MoCl", "ωB97M-V": 8.03, "PBE0-D3(BJ)": 8.19, "r²SCAN-D4": 8.35, "B2GP-PLYP-D3(BJ)": 8.07, "CCSD(T)": 8.17}, {"member": "MoCl(NCMe)", "note": "The quartet of MoCl(NCMe) lies too close to its sextet to be sure of its spin.", "ωB97M-V": 6.93, "PBE0-D3(BJ)": 7.16, "r²SCAN-D4": 7.37, "B2GP-PLYP-D3(BJ)": 7.06, "CCSD(T)": 7.17}, {"member": "MoCl(NCMe)2", "note": "MoCl(NCMe)2 has 2 further Mo–C contacts at a bonding distance (1.99 Å).", "ωB97M-V": 7.7, "PBE0-D3(BJ)": 7.71, "r²SCAN-D4": 7.6, "B2GP-PLYP-D3(BJ)": 7.64, "CCSD(T)": 7.71}], "agreement": {"margin": 0.05, "all methods": {"on_each_member's_sign": {"agree": 3, "disagree": 0}, "on_each_pair's_order": {"agree": 3, "disagree": 0}}, "PBE0-D3(BJ) against ωB97M-V": {"on_each_member's_sign": {"agree": 3, "disagree": 0}, "on_each_pair's_order": {"agree": 3, "disagree": 0}, "mean_difference": 0.133, "mean_absolute_difference_as_percent_of_the_mean_size": 1.8, "mean_absolute_difference_in_changes_between_members_as_percent_of_their_mean_size": 20.0}, "r²SCAN-D4 against ωB97M-V": {"on_each_member's_sign": {"agree": 3, "disagree": 0}, "on_each_pair's_order": {"agree": 3, "disagree": 0}, "mean_difference": 0.22, "mean_absolute_difference_as_percent_of_the_mean_size": 3.8, "mean_absolute_difference_in_changes_between_members_as_percent_of_their_mean_size": 49.1}, "B2GP-PLYP-D3(BJ) against ωB97M-V": {"on_each_member's_sign": {"agree": 3, "disagree": 0}, "on_each_pair's_order": {"agree": 3, "disagree": 0}, "mean_difference": 0.0367, "mean_absolute_difference_as_percent_of_the_mean_size": 1.0, "mean_absolute_difference_in_changes_between_members_as_percent_of_their_mean_size": 17.3}, "CCSD(T) against ωB97M-V": {"on_each_member's_sign": {"agree": 3, "disagree": 0}, "on_each_pair's_order": {"agree": 3, "disagree": 0}, "mean_difference": 0.13, "mean_absolute_difference_as_percent_of_the_mean_size": 1.7, "mean_absolute_difference_in_changes_between_members_as_percent_of_their_mean_size": 20.9}}}, {"quantity": "the adiabatic ionisation energy, in eV", "methods_and_checks": ["Single points in PySCF, in a triple-zeta basis with diffuse functions (quadruple zeta for CCSD(T)), on ωB97X-D3(BJ) structures, with a shared spin–orbit shift and, unless the value is vertical, zero-point energy. A member may never have been made. Each ion has the lowest form that any start reached. Other isomers weren't searched for, and may lie lower. The check that follows covers only the members that are marked as within it. On 23 measured adiabatic ionisation energies of transition metals' compounds (small oxides, carbonyls, Cp compounds and three monofluorides), ωB97M-V is off by a mean of 0.22 eV (2.9%), which passes the limit of 5% that was set beforehand, as do its trends."], "members": [{"member": "MoCl", "ωB97M-V": 7.99, "PBE0-D3(BJ)": 8.14, "r²SCAN-D4": 8.31, "B2GP-PLYP-D3(BJ)": 8.03, "CCSD(T)": 8.14}, {"member": "MoCl(NCMe)", "note": "The quartet of MoCl(NCMe) lies too close to its sextet to be sure of its spin.", "ωB97M-V": 6.67, "PBE0-D3(BJ)": 6.82, "r²SCAN-D4": 6.88, "B2GP-PLYP-D3(BJ)": 6.74, "CCSD(T)": 6.86}, {"member": "MoCl(NCMe)2", "note": "MoCl(NCMe)2 has 2 further Mo–C contacts at a bonding distance (1.99 Å). MoCl(NCMe)2⁺ has 2 stretched or broken Mo–C bonds (3.23, 3.30 Å). So this value isn't comparable with an intact ion's. CCSD(T) is unsure, since its triples move it by 0.79 eV for this value.", "ωB97M-V": 6.41, "PBE0-D3(BJ)": 6.7, "r²SCAN-D4": 6.91, "B2GP-PLYP-D3(BJ)": 6.84, "CCSD(T)": 6.75}], "agreement": {"margin": 0.05, "all methods": {"on_each_member's_sign": {"agree": 3, "disagree": 0}, "on_each_pair's_order": {"agree": 2, "disagree": 1}}, "PBE0-D3(BJ) against ωB97M-V": {"on_each_member's_sign": {"agree": 3, "disagree": 0}, "on_each_pair's_order": {"agree": 3, "disagree": 0}, "mean_difference": 0.197, "mean_absolute_difference_as_percent_of_the_mean_size": 2.8, "mean_absolute_difference_in_changes_between_members_as_percent_of_their_mean_size": 8.9}, "r²SCAN-D4 against ωB97M-V": {"on_each_member's_sign": {"agree": 3, "disagree": 0}, "on_each_pair's_order": {"agree": 2, "disagree": 0, "too_close_to_tell": 1}, "mean_difference": 0.343, "mean_absolute_difference_as_percent_of_the_mean_size": 4.9, "mean_absolute_difference_in_changes_between_members_as_percent_of_their_mean_size": 18.4}, "B2GP-PLYP-D3(BJ) against ωB97M-V": {"on_each_member's_sign": {"agree": 3, "disagree": 0}, "on_each_pair's_order": {"agree": 2, "disagree": 1}, "mean_difference": 0.18, "mean_absolute_difference_as_percent_of_the_mean_size": 2.6, "mean_absolute_difference_in_changes_between_members_as_percent_of_their_mean_size": 24.7}, "CCSD(T) against ωB97M-V": {"on_each_member's_sign": {"agree": 3, "disagree": 0}, "on_each_pair's_order": {"agree": 3, "disagree": 0}, "mean_difference": 0.227, "mean_absolute_difference_as_percent_of_the_mean_size": 3.2, "mean_absolute_difference_in_changes_between_members_as_percent_of_their_mean_size": 12.0}}}, {"quantity": "the adiabatic electron affinity, in eV", "methods_and_checks": ["Single points in PySCF, in a triple-zeta basis with diffuse functions (quadruple zeta for CCSD(T)), on ωB97X-D3(BJ) structures, with a shared spin–orbit shift and, unless the value is vertical, zero-point energy. A member may never have been made. Each ion has the lowest form that any start reached. Other isomers weren't searched for, and may lie lower. The check that follows covers only the members that are marked as within it. On 36 measured adiabatic electron affinities of transition metals' compounds (mostly oxides and carbonyls, with only two halides), ωB97M-V is off by a mean of 0.20 eV (9.8%), which passes the limit of 12% that was set beforehand, as do its trends."], "members": [{"member": "MoCl", "note": "The quintet of MoCl⁻ lies too close to its septet to be sure of its spin.", "ωB97M-V": 1.12, "PBE0-D3(BJ)": 1.14, "r²SCAN-D4": 1.17, "B2GP-PLYP-D3(BJ)": 1.08, "CCSD(T)": 1.23}, {"member": "MoCl(NCMe)", "note": "MoCl(NCMe)⁻ has 1 stretched or broken Mo–N bond (3.32 Å), 1 stretched or broken C–C bond (3.10 Å) and 2 new Mo–C contacts at a bonding distance (2.14, 2.16 Å). So this value isn't comparable with an intact ion's. That form came from a start with a ligand already split, which anions with most other ligands didn't have. The quartet of MoCl(NCMe) lies too close to its sextet to be sure of its spin.", "ωB97M-V": 2.54, "PBE0-D3(BJ)": 2.28, "r²SCAN-D4": 2.33, "B2GP-PLYP-D3(BJ)": 2.47, "CCSD(T)": 2.55}, {"member": "MoCl(NCMe)2", "note": "MoCl(NCMe)2 has 2 further Mo–C contacts at a bonding distance (1.99 Å). MoCl(NCMe)2⁻ has 1 stretched or broken Mo–N bond (3.25 Å), 1 stretched or broken C–C bond (2.95 Å) and 1 new Mo–C contact at a bonding distance (2.12 Å). So this value isn't comparable with an intact ion's. That form came from a start with a ligand already split, which anions with most other ligands didn't have.", "ωB97M-V": 2.05, "PBE0-D3(BJ)": 1.7, "r²SCAN-D4": 1.74, "B2GP-PLYP-D3(BJ)": 1.91, "CCSD(T)": 2.08}], "agreement": {"margin": 0.05, "all methods": {"on_each_member's_sign": {"agree": 3, "disagree": 0}, "on_each_pair's_order": {"agree": 3, "disagree": 0}}, "PBE0-D3(BJ) against ωB97M-V": {"on_each_member's_sign": {"agree": 3, "disagree": 0}, "on_each_pair's_order": {"agree": 3, "disagree": 0}, "mean_difference": -0.197, "mean_absolute_difference_as_percent_of_the_mean_size": 11.0, "mean_absolute_difference_in_changes_between_members_as_percent_of_their_mean_size": 26.1}, "r²SCAN-D4 against ωB97M-V": {"on_each_member's_sign": {"agree": 3, "disagree": 0}, "on_each_pair's_order": {"agree": 3, "disagree": 0}, "mean_difference": -0.157, "mean_absolute_difference_as_percent_of_the_mean_size": 10.0, "mean_absolute_difference_in_changes_between_members_as_percent_of_their_mean_size": 25.4}, "B2GP-PLYP-D3(BJ) against ωB97M-V": {"on_each_member's_sign": {"agree": 3, "disagree": 0}, "on_each_pair's_order": {"agree": 3, "disagree": 0}, "mean_difference": -0.0833, "mean_absolute_difference_as_percent_of_the_mean_size": 4.4, "mean_absolute_difference_in_changes_between_members_as_percent_of_their_mean_size": 7.0}, "CCSD(T) against ωB97M-V": {"on_each_member's_sign": {"agree": 3, "disagree": 0}, "on_each_pair's_order": {"agree": 3, "disagree": 0}, "mean_difference": 0.05, "mean_absolute_difference_as_percent_of_the_mean_size": 2.6, "mean_absolute_difference_in_changes_between_members_as_percent_of_their_mean_size": 7.0}}}, {"quantity": "the peak of the total cross section for ionisation by electrons, in Å²", "methods_and_checks": ["The binary-encounter-Bethe (BEB) model, on PySCF's Hartree–Fock orbitals with its threshold moved to DFT's ionisation energy, or on G₀W₀'s levels from ωB97X-D3(BJ). Both have core potentials beyond Ne. On 1 measured peak cross section of a transition metal's compound, BEB on Hartree–Fock's levels is off by 0.30 Å² (2.0%), but that is too few to judge."], "members": [{"member": "MoCl", "BEB on Hartree–Fock's levels": 9.2, "BEB on G₀W₀'s levels": 10.6}, {"member": "MoCl(NCMe)", "note": "The quartet of MoCl(NCMe) lies too close to its sextet to be sure of its spin.", "BEB on Hartree–Fock's levels": 15.5, "BEB on G₀W₀'s levels": 18.0}, {"member": "MoCl(NCMe)2", "note": "MoCl(NCMe)2 has 2 further Mo–C contacts at a bonding distance (1.99 Å).", "BEB on Hartree–Fock's levels": 19.4, "BEB on G₀W₀'s levels": 22.4}], "agreement": {"BEB on G₀W₀'s levels against BEB on Hartree–Fock's levels": {"on_each_member's_sign": {"agree": 3, "disagree": 0}, "on_each_pair's_order": {"agree": 3, "disagree": 0}, "mean_difference": 2.3, "mean_absolute_difference_as_percent_of_the_mean_size": 15.6, "mean_absolute_difference_in_changes_between_members_as_percent_of_their_mean_size": 15.7}}}, {"quantity": "the mean static electronic polarisability, in Å³", "methods_and_checks": ["ωB97M-V without its VV10 term, in PySCF, with all electrons in x2c-TZVPPall and diffuse functions. The polarisability is the electronic part alone, from the dipole in small static fields. The check that follows covers only the members that are marked as within it. On 16 measured polarisabilities (of hydrides, halides, three metallocenes and OsO4), ωB97M-V is off by a mean of 0.31 Å³ (3.6%), which passes the limit of 6% that was set beforehand, as do its trends."], "members": [{"member": "MoCl", "ωB97M-V": 10.2}, {"member": "MoCl(NCMe)", "note": "The quartet of MoCl(NCMe) lies too close to its sextet to be sure of its spin.", "ωB97M-V": 15.7}, {"member": "MoCl(NCMe)2", "note": "MoCl(NCMe)2 has 2 further Mo–C contacts at a bonding distance (1.99 Å).", "ωB97M-V": 17.1}]}]}